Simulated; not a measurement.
{"material": "amorphous Cu₆₁Ni₁₈Ta₁₃Zr₈", "family": "amorphous metals", "design": {"base": "Cu", "second": "Zr", "second_percent": 8, "third": "Ta", "third_percent": 13, "fourth": "Ni", "fourth_percent": 18}, "nominal_atomic_percent": {"Cu": 61.0, "Ni": 18.0, "Ta": 13.0, "Zr": 8.0}, "method": "One cell of this glass, which learned potentials quenched from the melt and DFT then relaxed. One cell's values scatter about the glass's. So fast a quench leaves more disorder than a real glass has, and the composition may really crystallise or unmix. VASP then calculated the cells in r²SCAN at one k-point, without spin. A cell counts as relaxed if no force is over 0.15 eV/Å. For the moduli, our DFT code relaxed the atoms of this cell further, to a tolerance of 0.01 eV/Å, in r²SCAN at one k-point, at VASP's volume and with spin treated as in VASP. No atom moved by more than 0.09 Å. Our DFT code then relaxed the atoms again under each of six strains, at ±1%. A cell gives no moduli if an atom then moves by over 0.15 Å. One k-point is coarse for a metal, so a finer mesh could move the moduli either way. The moduli are Voigt's averages, an upper bound. Neighbours are counted within the mean of their solid-angle shells, and their means are over the atoms. The mean bond length averages each kind of bond's median. The formation energy is from the elements' crystals and molecules, whose runs had their own cutoff and k-meshes, with no correction.", "check_against_measurements": {"summary": "Against measurements on amorphous metals, this method's mean error, and its root-mean-square error in a change, were: density 3% high and 9% (31 cases); Young's modulus 9% low and 17% (58 cases, and 2 with no value). Over amorphous materials of all sorts, they were 1% high and 2% for 50 bond lengths, and 1% high and 13% for 53 coordination numbers. No formation energy or thermal conductivity was compared. Magnetisations were compared almost only for alloys rich in Fe, Co and Ni. The spins start parallel, so a dilute alloy can keep a moment here and really be no ferromagnet, as Co₄₅Y₅₅ did, with 0.12 T. Moduli for which DFT relaxed the atoms under strain, as here, weren't compared with measurements. In those that were, a learned potential proposed how the atoms shift, which relaxes them less fully, and so gives stiffer values. So this record's method is probably further below measured moduli, on average, than that comparison shows.", "properties": {"density": {"bar": "missed, with an error in a change of 9%, against a bar of 5.5% and 80% for predicting no change", "least_change_taken_as_resolved": "10%"}, "Young's modulus": {"bar": "unchecked", "least_change_taken_as_resolved": "22%"}}}, "atoms_in_the_cell": {"Cu": 61, "Ni": 18, "Ta": 13, "Zr": 8}, "density_g_per_cm3": 10.145, "youngs_modulus_gpa": 99.425, "mean_coordination": 12.2, "mean_bond_length_angstrom": 2.636, "formation_energy_ev_per_atom": 0.003, "bulk_modulus_gpa": 166.099, "shear_modulus_gpa": 35.503, "failures": [], "structure_from_the_learned_potential": {"cubic_cell_side_angstrom": 10.962, "positions_angstrom": {"Cu": [[9.016, 5.635, 1.72], [5.691, 5.055, 9.627], [10.772, 8.376, 4.031], [10.258, 6.096, 10.756], [3.28, 5.264, 9.153], [2.997, 7.331, 1.731], [1.67, 10.761, 4.093], [7.598, 7.459, 10.771], [4.158, 2.001, 5.678], [8.105, 5.189, 9.955], [9.88, 8.34, 9.809], [7.653, 7.068, 3.234], [5.519, 2.443, 3.715], [7.588, 2.169, 2.402], [8.465, 0.927, 4.248], [2.255, 1.42, 8.734], [3.143, 8.794, 10.705], [1.9, 5.57, 0.175], [1.036, 7.774, 10.794], [10.021, 6.005, 3.818], [8.688, 3.35, 8.128], [10.532, 10.607, 3.015], [10.732, 1.668, 8.13], [2.019, 8.06, 8.23], [9.526, 6.214, 8.184], [2.515, 5.128, 2.757], [10.559, 8.443, 7.479], [6.915, 2.914, 9.839], [4.862, 4.63, 2.948], [0.585, 6.641, 1.983], [0.865, 6.044, 8.88], [5.306, 7.063, 2.67], [9.414, 10.46, 8.316], [5.887, 3.414, 1.092], [8.36, 1.354, 6.788], [0.219, 4.121, 7.408], [9.967, 1.688, 1.77], [10.455, 10.562, 0.626], [3.077, 8.743, 3.846], [3.318, 3.428, 7.557], [10.239, 3.845, 9.839], [5.691, 9.539, 10.12], [8.379, 10.85, 1.872], [9.489, 3.409, 3.552], [8.446, 9.428, 3.873], [7.222, 5.714, 7.704], [7.384, 4.472, 3.041], [5.188, 7.535, 0.397], [4.509, 1.134, 7.982], [1.513, 6.702, 4.236], [3.898, 6.48, 4.457], [1.37, 9.177, 1.919], [3.485, 9.98, 8.651], [1.633, 3.618, 9.547], [3.81, 7.894, 6.316], [1.443, 8.532, 5.853], [0.773, 4.303, 4.717], [6.186, 0.667, 5.68], [8.505, 3.519, 0.717], [4.222, 5.293, 0.616], [6.659, 5.676, 1.072]], "Ni": [[6.749, 9.04, 1.653], [0.526, 1.79, 10.644], [4.029, 0.301, 3.748], [3.835, 0.308, 10.564], [6.264, 0.198, 2.989], [2.727, 3.352, 1.027], [7.451, 2.974, 5.061], [3.559, 4.231, 5.131], [10.912, 6.399, 6.141], [10.138, 2.516, 5.762], [4.739, 5.516, 7.054], [4.329, 1.586, 1.631], [0.421, 1.901, 3.789], [8.169, 9.93, 10.516], [1.266, 10.625, 7.21], [7.804, 9.833, 6.358], [6.199, 7.562, 6.559], [5.538, 9.683, 7.426]], "Ta": [[6.394, 0.757, 0.471], [7.691, 8.442, 8.405], [9.044, 1.353, 10.215], [6.285, 5.508, 5.085], [8.997, 4.698, 5.871], [4.348, 9.856, 1.731], [4.218, 2.737, 10.108], [1.557, 2.067, 6.139], [2.281, 5.724, 6.641], [2.763, 2.561, 3.47], [6.867, 0.42, 8.578], [1.866, 0.783, 1.461], [8.597, 7.461, 5.69]], "Zr": [[5.887, 8.994, 4.466], [9.491, 8.328, 1.568], [3.47, 10.459, 6.057], [10.289, 10.633, 5.699], [0.332, 3.897, 1.573], [4.645, 7.484, 8.767], [0.997, 10.263, 9.65], [6.07, 3.254, 7.225]]}}, "structure_relaxed_by_dft": {"cubic_cell_side_angstrom": 10.947, "positions_angstrom": {"Cu": [[8.988, 5.639, 1.64], [5.683, 5.016, 9.611], [10.675, 8.347, 4.102], [10.282, 6.088, 10.703], [3.276, 5.24, 9.12], [2.996, 7.318, 1.756], [1.641, 10.773, 4.202], [7.595, 7.467, 10.813], [4.222, 2.005, 5.658], [8.11, 5.208, 9.966], [9.881, 8.316, 9.78], [7.645, 7.054, 3.191], [5.504, 2.394, 3.634], [7.609, 2.155, 2.427], [8.434, 0.952, 4.294], [2.259, 1.415, 8.693], [3.121, 8.804, 10.693], [1.887, 5.577, 0.162], [1.03, 7.8, 10.803], [9.951, 5.964, 3.776], [8.622, 3.468, 8.17], [10.536, 10.58, 3.027], [10.713, 1.682, 8.091], [2.019, 8.045, 8.255], [9.531, 6.223, 8.158], [2.479, 5.102, 2.77], [10.52, 8.428, 7.428], [6.878, 2.871, 9.863], [4.826, 4.611, 2.959], [0.573, 6.616, 1.979], [0.887, 6.033, 8.847], [5.305, 7.016, 2.658], [9.403, 10.45, 8.296], [5.865, 3.385, 1.123], [8.361, 1.46, 6.818], [0.199, 4.123, 7.373], [9.981, 1.683, 1.743], [10.471, 10.54, 0.622], [3.075, 8.777, 3.836], [3.315, 3.418, 7.537], [10.247, 3.814, 9.818], [5.726, 9.536, 10.104], [8.399, 10.852, 1.896], [9.473, 3.38, 3.523], [8.391, 9.449, 3.866], [7.231, 5.696, 7.711], [7.381, 4.48, 3.018], [5.184, 7.545, 0.399], [4.534, 1.148, 7.998], [1.489, 6.748, 4.205], [3.858, 6.49, 4.437], [1.354, 9.137, 1.997], [3.474, 9.971, 8.63], [1.636, 3.606, 9.545], [3.786, 7.895, 6.318], [1.451, 8.532, 5.862], [0.782, 4.299, 4.659], [6.213, 0.656, 5.672], [8.473, 3.497, 0.72], [4.198, 5.296, 0.619], [6.615, 5.645, 1.039]], "Ni": [[6.758, 9.048, 1.675], [0.578, 1.758, 10.63], [4.01, 0.269, 3.717], [3.829, 0.301, 10.554], [6.289, 0.162, 3.04], [2.733, 3.36, 1.059], [7.377, 3.032, 5.032], [3.582, 4.226, 5.14], [10.873, 6.372, 6.057], [10.16, 2.491, 5.707], [4.728, 5.537, 7.021], [4.313, 1.562, 1.591], [0.438, 1.893, 3.742], [8.192, 9.929, 10.53], [1.292, 10.643, 7.136], [7.813, 9.832, 6.356], [6.159, 7.522, 6.606], [5.54, 9.66, 7.418]], "Ta": [[6.425, 0.748, 0.494], [7.687, 8.42, 8.413], [9.047, 1.37, 10.18], [6.285, 5.54, 5.065], [8.984, 4.654, 5.849], [4.382, 9.823, 1.717], [4.16, 2.727, 10.149], [1.57, 2.065, 6.111], [2.268, 5.723, 6.601], [2.793, 2.545, 3.491], [6.88, 0.377, 8.547], [1.87, 0.743, 1.515], [8.549, 7.439, 5.69]], "Zr": [[5.851, 8.902, 4.477], [9.517, 8.326, 1.582], [3.508, 10.476, 6.059], [10.234, 10.617, 5.7], [0.329, 3.901, 1.533], [4.641, 7.464, 8.783], [0.956, 10.252, 9.569], [6.049, 3.273, 7.228]]}}, "run_times": ["tight r²SCAN relaxation in our DFT code, 5 runs (100 atoms): 33 to 176 s each on 16 vCPUs (AMD EPYC, Intel Xeon).", "r²SCAN relaxations in our DFT code at a strain of each sign, 25 runs (100 atoms): 83 to 262 s each on 16 vCPUs (AMD EPYC, Intel Xeon)."]}